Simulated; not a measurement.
{"material": "amorphous SiO₂/largely crystalline HfO₂ with an oxide layer of 50% In and 50% La, at 10.9×10¹⁴ cations/cm²", "family": "thinner and thicker dipole layers between amorphous silica and largely crystalline hafnia", "design": {"dopant": "In", "codopant": "La", "share": 50, "cations": 12}, "added_cations_1e14_per_cm2": {"In": 5.44, "La": 5.44}, "method": "Learned potentials made this structure. NEP89 quenched the two films, and PET-MAD relaxed them, and then, with every mass set to 25 u, melted the middle of the stack at 5000 K, held it at 3200 K for 4.5 ps, cooled it to 1400 K in 9 ps and then to 100 K, and relaxed it. r²SCAN at 500 eV (PAW, Γ point, dipole correction) then relaxed it for up to 12 steps, towards 0.12 eV/Å. Atoms tagged 0 stayed where the potentials put them, and those tagged 2 moved as one body. The undoped stacks' and crystalline oxides' values were calculated beforehand in the DFT code, with the same PAW files. A threshold shift is the vacuum step of a blank, which is the same stack with a layer of HfO₂, less this stack's. The blank's layer has as many cations as this one. What HSE06 adds to the blank is taken from a blank with eight. No cell was tested for whether bonds still join the silica to the hafnia.", "check_against_measurements": "At this dose the method failed its check. With La, Al and Y, mean shifts from the blank were 0.37 V off, where predicting no shift gives 0.29, though the three came out in the measured order. From the stack with no layer, which wasn't the check's zero, they were 0.20 V off. The measured values were interpolated or scaled from other doses, and the other elements and quantities are unchecked at this one. No measured shift was compared for In. Measured with La alone, in other stacks: −55 mV for each 10¹⁴/cm² (Suarez-Segovia et al., IEEE Electron Device Letters), and −0.35 V from a cap of unknown dose (Sato et al., VLSI Symposium 2008).", "limits": "There is no silicon channel, gate metal or fixed charge, and the layer was put at the interface by hand. The potentials have no explicit long-range electrostatics. PET-MAD's energies favour large dipoles more than r²SCAN's do, so it probably exaggerates differences between layers. The slab's free faces can set its gap. The melt's height is fixed by an assumed volume for each oxide, which the added thickness mostly repeats.", "note": "This is one small glass. Its step scatters from glass to glass by 0.6 to 1.2 V, depending on the layer, so only the mean of many is a prediction. A state's shares are as the DFT code divides it among the atoms, and another division would give other shares.", "zero_of_the_shifts": "The blank only adds HfO₂ to HfO₂, which should shift nothing, yet its vacuum step lies 0.41 ± 0.05 V from that of the stack with no layer, for an unknown cause. So the zero of these shifts is unsure by about that much, and those from the blank were mostly more negative than the measured ones.", "threshold_shift_of_all_cells_V": {"mean": -0.712, "standard_error": 0.066, "cells": 126, "mean_from_the_stack_with_no_layer": -0.309}, "r2SCAN": {"vacuum_step_hafnia_less_silica_eV": -1.206, "slab_gap_eV": 1.271, "highest_filled_state_shares": {"Si": 0.0, "O": 0.96, "Hf": 0.03, "La": 0.0, "In": 0.0}, "lowest_empty_state_shares": {"Si": 0.01, "O": 0.46, "Hf": 0.01, "La": 0.02, "In": 0.5}, "threshold_shift_V": -0.518, "largest_force_left_eV_per_angstrom": 0.32, "dopants": {"In": {"effective_coordination_number": 4.63, "oxygen_bond_angstrom": 2.137, "share_of_its_oxygens_on_Si": 0.46, "share_of_its_oxygens_on_Hf": 0.46}, "La": {"effective_coordination_number": 6.48, "oxygen_bond_angstrom": 2.48, "share_of_its_oxygens_on_Si": 0.49, "share_of_its_oxygens_on_Hf": 0.6}}, "Si_O_Si_bridges": 38, "oxygens_on_one_Si": 20, "O_O_bonds": 0}, "structure_from_the_learned_potentials": {"cell_angstrom": [10.5, 10.5, 31.0], "elements": "Si Si O O Si O O Si O Si Si Si O O O O Si Si O O O O Si O O O O O Si O Si O O O O O Si O Si O Si O O O O O O O O O Si O Si Si Si Si O Si O O O O O Si Si O O O O O O Si O O O O O O Hf O O O O O Hf O O Hf O Hf O O Hf O O O Hf Hf O Hf Hf O O Hf O O O O Hf Hf O Hf Hf Hf O O O O Hf O O O O O O O Hf O Hf Hf O O Hf O O O O Hf Hf Hf O Hf O O La O La La O O In O La O La O O O In O La In O O O O In O O O O In O In", "tags": "100111101110010111010010101001011010100111000111111010001110000100111010112212212112222221111121121222211212222121211112221111112122212121211122111111111111111111111111111111", "positions_angstrom": [[7.53, 2.883, 15.226], [10.06, 7.42, 6.504], [2.42, 7.739, 7.642], [5.424, 6.382, 10.916], [3.019, 1.188, 12.319], [0.765, 3.499, 9.654], [6.649, 3.985, 10.736], [6.4, 3.985, 7.05], [3.554, 8.015, 9.935], [5.728, 10.166, 12.322], [9.038, 6.558, 16.709], [7.18, 6.887, 6.197], [9.618, 8.591, 7.555], [4.968, 8.764, 11.917], [2.889, 2.609, 8.566], [0.776, 9.681, 10.38], [9.634, 2.118, 13.206], [7.859, 3.705, 9.736], [6.654, 5.325, 6.107], [8.199, 2.082, 9.817], [2.307, 5.9, 5.846], [6.117, 7.909, 5.467], [5.319, 4.765, 11.185], [0.992, 3.598, 7.04], [4.139, 4.23, 10.202], [8.722, 7.001, 5.638], [0.717, 7.53, 12.924], [6.251, 1.048, 8.614], [8.091, 9.01, 7.92], [9.849, 6.032, 15.36], [3.432, 8.661, 8.492], [2.462, 1.109, 10.764], [6.481, 9.793, 13.686], [0.709, 1.144, 8.488], [10.143, 2.935, 11.934], [4.889, 4.062, 7.62], [0.005, 4.108, 10.904], [2.571, 5.163, 8.321], [4.986, 8.916, 6.092], [3.121, 6.748, 12.145], [1.671, 0.244, 9.572], [1.851, 5.633, 14.209], [0.806, 8.001, 5.6], [0.138, 6.085, 7.264], [6.625, 2.439, 6.469], [5.506, 2.192, 18.197], [6.725, 0.301, 11.209], [8.187, 2.659, 13.744], [9.524, 0.53, 12.951], [9.096, 4.613, 10.275], [4.312, 5.935, 18.319], [2.778, 10.134, 8.485], [1.659, 6.237, 12.67], [1.266, 2.675, 8.375], [3.678, 4.028, 8.686], [6.469, 0.862, 6.989], [1.552, 3.492, 16.966], [4.281, 7.471, 11.251], [7.722, 0.371, 18.471], [7.447, 4.266, 8.249], [7.717, 10.283, 6.933], [4.834, 8.659, 7.698], [3.55, 8.438, 5.405], [7.336, 0.675, 9.781], [1.484, 5.181, 7.095], [7.299, 7.582, 7.683], [3.482, 9.974, 16.471], [8.041, 9.745, 9.367], [4.602, 0.817, 12.446], [5.354, 0.035, 6.064], [8.706, 3.478, 16.242], [2.321, 7.546, 6.027], [2.242, 10.496, 13.142], [2.251, 8.011, 22.061], [3.557, 4.355, 25.544], [6.002, 7.85, 25.592], [3.126, 5.4, 19.286], [6.322, 6.098, 23.779], [7.439, 0.85, 24.059], [9.06, 8.174, 16.64], [3.601, 6.094, 23.583], [7.63, 7.592, 21.994], [7.372, 2.703, 20.059], [8.856, 9.597, 23.582], [7.439, 4.349, 24.065], [8.81, 7.85, 25.54], [3.556, 0.85, 25.534], [2.19, 7.847, 24.061], [5.997, 0.845, 25.584], [8.939, 2.369, 21.26], [10.002, 4.056, 21.371], [7.6, 4.563, 22.054], [8.539, 9.401, 21.357], [4.936, 1.168, 21.325], [8.803, 0.852, 25.536], [7.66, 0.806, 21.927], [9.735, 0.406, 18.605], [10.104, 6.097, 25.168], [10.244, 8.249, 21.382], [2.19, 4.349, 24.066], [4.855, 9.595, 25.163], [6.321, 2.6, 23.777], [1.076, 9.598, 23.781], [2.87, 6.295, 21.176], [2.16, 0.943, 21.999], [6.001, 4.345, 25.595], [4.364, 7.511, 17.925], [8.849, 2.603, 23.583], [4.852, 6.096, 25.171], [2.187, 0.85, 24.064], [3.6, 2.606, 23.585], [6.24, 5.783, 21.158], [7.442, 7.847, 24.065], [3.626, 2.714, 21.447], [1.071, 6.097, 23.774], [3.896, 1.985, 16.001], [2.788, 2.609, 19.612], [4.881, 4.307, 21.307], [5.302, 0.604, 16.734], [8.808, 4.355, 25.541], [3.603, 9.595, 23.579], [1.07, 2.598, 23.774], [10.17, 0.577, 16.727], [4.741, 7.228, 21.282], [0.558, 6.116, 20.367], [2.306, 4.396, 21.892], [6.276, 1.0, 19.805], [6.34, 9.35, 16.307], [10.102, 9.597, 25.17], [9.326, 5.998, 21.505], [0.752, 7.845, 25.591], [0.746, 0.85, 25.593], [4.852, 2.598, 25.17], [10.0, 0.416, 21.011], [0.75, 4.346, 25.591], [5.03, 10.188, 18.514], [3.559, 7.848, 25.533], [1.396, 9.748, 21.153], [10.101, 2.598, 25.168], [3.108, 9.084, 18.341], [2.222, 7.689, 19.62], [0.328, 7.671, 18.944], [6.326, 9.596, 23.771], [8.849, 6.1, 23.583], [7.154, 4.086, 18.042], [6.562, 9.472, 20.509], [1.71, 0.773, 15.392], [4.036, 4.03, 14.549], [2.811, 2.506, 13.211], [3.25, 9.816, 20.27], [0.154, 4.107, 15.61], [4.353, 4.895, 17.074], [0.862, 4.037, 19.358], [1.5, 7.981, 17.171], [6.88, 8.294, 18.325], [9.837, 2.298, 19.306], [0.918, 5.226, 11.637], [9.07, 8.88, 19.286], [0.525, 9.578, 12.42], [0.198, 2.434, 14.406], [8.462, 10.035, 15.179], [4.728, 9.402, 21.646], [6.275, 3.836, 15.414], [8.045, 5.989, 20.0], [7.056, 1.407, 15.788], [10.037, 6.018, 17.917], [4.971, 8.231, 14.915], [5.733, 5.751, 19.12], [0.287, 9.42, 14.622], [7.521, 6.163, 17.004], [1.034, 9.846, 19.048], [3.544, 3.075, 17.763], [5.054, 4.506, 12.712], [0.898, 7.55, 15.208]]}, "structure_after_r2SCAN": {"cell_angstrom": [10.5, 10.5, 31.0], "elements": "Si Si O O Si O O Si O Si Si Si O O O O Si Si O O O O Si O O O O O Si O Si O O O O O Si O Si O Si O O O O O O O O O Si O Si Si Si Si O Si O O O O O Si Si O O O O O O Si O O O O O O Hf O O O O O Hf O O Hf O Hf O O Hf O O O Hf Hf O Hf Hf O O Hf O O O O Hf Hf O Hf Hf Hf O O O O Hf O O O O O O O Hf O Hf Hf O O Hf O O O O Hf Hf Hf O Hf O O La O La La O O In O La O La O O O In O La In O O O O In O O O O In O In", "tags": "100111101110010111010010101001011010100111000111111010001110000100111010112212212112222221111121121222211212222121211112221111112122212121211122111111111111111111111111111111", "positions_angstrom": [[7.321, 2.712, 15.13], [10.06, 7.42, 6.504], [2.42, 7.739, 7.642], [5.36, 6.43, 11.04], [2.774, 1.069, 12.239], [0.704, 3.475, 9.638], [6.608, 4.06, 10.771], [6.4, 3.985, 7.05], [3.646, 8.148, 9.989], [5.544, 10.315, 12.181], [8.75, 6.281, 16.459], [7.18, 6.887, 6.197], [9.618, 8.591, 7.555], [4.82, 8.733, 12.211], [2.889, 2.609, 8.566], [0.749, 9.509, 10.257], [9.409, 1.961, 13.082], [7.807, 3.739, 9.761], [6.654, 5.325, 6.107], [8.128, 2.106, 9.883], [2.307, 5.9, 5.846], [6.117, 7.909, 5.467], [5.253, 4.79, 11.227], [0.992, 3.598, 7.04], [4.115, 4.28, 10.197], [8.722, 7.001, 5.638], [0.493, 7.406, 12.816], [6.251, 1.048, 8.614], [8.091, 9.01, 7.92], [9.595, 5.773, 15.115], [3.432, 8.661, 8.492], [2.131, 1.123, 10.75], [6.104, 10.19, 13.675], [0.709, 1.144, 8.488], [10.003, 2.877, 11.918], [4.889, 4.062, 7.62], [-0.062, 4.04, 10.901], [2.571, 5.163, 8.321], [4.986, 8.916, 6.092], [2.974, 6.811, 12.16], [1.573, 0.169, 9.511], [1.762, 5.617, 14.181], [0.806, 8.001, 5.6], [0.138, 6.085, 7.264], [6.625, 2.439, 6.469], [5.234, 1.996, 18.164], [6.67, 0.182, 11.134], [7.938, 2.447, 13.631], [9.333, 0.39, 12.722], [9.055, 4.628, 10.292], [3.963, 5.629, 18.165], [2.778, 10.134, 8.485], [1.532, 6.181, 12.654], [1.266, 2.675, 8.375], [3.678, 4.028, 8.686], [6.469, 0.862, 6.989], [1.32, 3.079, 16.775], [4.177, 7.475, 11.321], [7.247, 0.05, 18.226], [7.447, 4.266, 8.249], [7.717, 10.283, 6.933], [4.834, 8.659, 7.698], [3.55, 8.438, 5.405], [7.339, 0.674, 9.756], [1.484, 5.181, 7.095], [7.299, 7.582, 7.683], [3.342, 9.543, 15.94], [8.073, 9.762, 9.361], [4.384, 0.888, 11.999], [5.354, 0.035, 6.064], [8.472, 3.348, 16.131], [2.321, 7.546, 6.027], [2.242, 10.222, 13.018], [1.807, 7.647, 21.877], [3.096, 4.006, 25.368], [5.541, 7.5, 25.416], [2.794, 5.035, 19.12], [5.861, 5.748, 23.604], [6.978, 0.501, 23.884], [8.876, 7.896, 16.336], [3.14, 5.745, 23.408], [7.185, 7.219, 21.794], [6.998, 2.379, 20.001], [8.395, 9.248, 23.407], [6.978, 4.0, 23.89], [8.349, 7.501, 25.365], [3.095, 0.501, 25.359], [1.729, 7.498, 23.886], [5.536, 0.496, 25.409], [8.554, 2.037, 21.172], [9.608, 3.724, 21.236], [7.18, 4.234, 21.883], [8.095, 9.026, 21.196], [4.504, 0.833, 21.175], [8.342, 0.503, 25.36], [7.206, 0.447, 21.723], [9.31, 0.082, 18.514], [9.643, 5.748, 24.993], [9.794, 7.87, 21.187], [1.73, 4.0, 23.89], [4.394, 9.246, 24.987], [5.86, 2.251, 23.602], [0.615, 9.249, 23.606], [2.486, 5.941, 21.026], [1.707, 0.604, 21.827], [5.54, 3.996, 25.419], [4.014, 7.207, 17.779], [8.388, 2.254, 23.408], [4.392, 5.747, 24.995], [1.726, 0.5, 23.888], [3.139, 2.256, 23.409], [5.853, 5.469, 21.008], [6.981, 7.498, 23.889], [3.232, 2.416, 21.311], [0.61, 5.748, 23.599], [3.716, 1.65, 15.984], [2.412, 2.246, 19.468], [4.458, 4.018, 21.159], [5.212, 0.469, 16.707], [8.347, 4.006, 25.365], [3.142, 9.246, 23.403], [0.609, 2.249, 23.598], [9.871, 0.307, 16.668], [4.334, 6.9, 21.117], [0.175, 5.772, 20.191], [1.869, 4.034, 21.688], [5.912, 0.693, 19.763], [6.084, 9.074, 16.025], [9.642, 9.248, 24.995], [8.944, 5.661, 21.358], [0.291, 7.496, 25.415], [0.285, 0.5, 25.417], [4.391, 2.249, 24.994], [9.548, 0.06, 20.839], [0.29, 3.996, 25.416], [4.586, 9.93, 18.294], [3.098, 7.499, 25.358], [0.987, 9.416, 21.026], [9.64, 2.249, 24.992], [2.715, 8.72, 18.204], [1.868, 7.309, 19.415], [-0.05, 7.34, 18.823], [5.865, 9.247, 23.596], [8.388, 5.751, 23.407], [7.035, 3.844, 18.052], [6.134, 9.125, 20.318], [1.494, 0.667, 15.295], [3.818, 3.846, 14.519], [2.539, 2.25, 13.296], [2.835, 9.458, 20.114], [-0.076, 3.905, 15.54], [3.962, 4.648, 16.877], [0.51, 3.671, 19.264], [1.17, 7.792, 17.049], [6.488, 7.97, 18.119], [9.398, 1.992, 19.158], [0.914, 5.094, 11.638], [8.632, 8.542, 19.091], [0.394, 9.455, 12.287], [-0.099, 2.188, 14.357], [8.36, 9.921, 15.09], [4.303, 9.054, 21.494], [6.016, 3.593, 15.275], [7.701, 5.595, 19.809], [6.932, 1.257, 15.795], [9.736, 5.715, 17.673], [4.658, 8.886, 14.514], [5.39, 5.436, 18.946], [0.116, 9.35, 14.469], [7.232, 5.94, 16.811], [0.597, 9.487, 18.946], [3.277, 2.824, 17.709], [4.865, 4.51, 12.724], [0.564, 7.427, 15.104]]}, "run_times": ["melt and quench of 2 cells with the learned potential PET-MAD, 64 runs (174 atoms): 2,218 to 4,965 s each on 4 vCPUs (AMD EPYC, Intel Xeon).", "r²SCAN relaxation, 128 runs (174 atoms): 149 to 1,180 s each on 16 vCPUs (AMD EPYC, Intel Xeon).", "HSE06 single point, 4 runs (174 atoms): 470 to 795 s each on 16 vCPUs (AMD EPYC, Intel Xeon)."]}